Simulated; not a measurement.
{"material": "amorphous SiO₂/largely crystalline HfO₂ with an oxide layer of 75% Pr and 25% Sc", "family": "dipole layers between amorphous silica and largely crystalline hafnia", "design": {"dopant": "Pr", "codopant": "Sc", "share": 25}, "added_cations_1e14_per_cm2": {"Pr": 5.44, "Sc": 1.81}, "method": "Learned potentials made this structure. NEP89 quenched the two films, and PET-MAD relaxed them, and then, with every mass set to 25 u, melted the middle of the stack at 5000 K, held it at 3200 K for 4.5 ps, cooled it to 1400 K in 9 ps and then to 100 K, and relaxed it. r²SCAN in our DFT code at 500 eV (PAW, Γ point, dipole correction) then relaxed it for up to 12 steps, towards 0.12 eV/Å. Atoms tagged 0 stayed where the potentials put them, and those tagged 2 moved as one body. The undoped stacks' and crystalline oxides' values were calculated beforehand in our DFT code, with the same PAW files. A threshold shift is the vacuum step of a blank, which is the same stack with a layer of HfO₂, less this stack's. The learned potential is poor for open 4f shells, so it melted La in place of Pr, and only the DFT relaxation tells the two apart. There Pr is trivalent, with its 4f electrons held in the core, so their levels are left out of the gap.", "check_against_measurements": "This method missed its check: for six elements, differences between mean shifts were 0.32 V off, where 0.25 was allowed and predicting no change gives 0.44. That supports a large change's direction, and not its size. The other quantities are unchecked. No measured shift was compared for Pr. Measured with Sc alone, in other stacks: −0.05 V for a whole film of its oxide, with fixed charge taken out (Adachi et al., ECS Transactions 11(4), 157, 2007).", "limits": "There is no silicon channel, gate metal or fixed charge, and the layer was put at the interface by hand. The potentials have no explicit long-range electrostatics. PET-MAD's energies favour large dipoles more than r²SCAN's do, so it probably exaggerates differences between layers. The slab's free faces can set its gap. The melt's height is fixed by an assumed volume for each oxide, which the added thickness mostly repeats.", "note": "This is one small glass. Its step scatters from glass to glass by 0.6 to 1.2 V, depending on the layer, so only the mean of many is a prediction. A state's shares are as our DFT code divides it among the atoms, and another division would give other shares.", "caution": "Some of these results are doubtful; see the notes after them.", "zero_of_the_shifts": "The blank only adds HfO₂ to HfO₂, which should shift nothing, yet its vacuum step lies 0.26 ± 0.05 V from that of the stack with no layer, for an unknown cause. So the zero of these shifts is unsure by about that much, and those from the blank were mostly more negative than the measured ones.", "threshold_shift_of_all_cells_V": {"mean": -0.651, "standard_error": 0.072, "cells": 128, "mean_from_the_stack_with_no_layer": -0.387}, "r2SCAN": {"vacuum_step_hafnia_less_silica_eV": -1.522, "slab_gap_eV": 3.833, "highest_filled_state_shares": {"Si": 0.01, "O": 0.92, "Hf": 0.01, "Sc": 0.04, "Pr": 0.03}, "lowest_empty_state_shares": {"Si": 0.0, "O": 0.39, "Hf": 0.61, "Sc": 0.0, "Pr": 0.0}, "threshold_shift_V": 0.126, "largest_force_left_eV_per_angstrom": 0.505, "dopants": {"Pr": {"effective_coordination_number": 5.95, "oxygen_bond_angstrom": 2.437, "share_of_its_oxygens_on_Si": 0.52, "share_of_its_oxygens_on_Hf": 0.48}, "Sc": {"effective_coordination_number": 3.81, "oxygen_bond_angstrom": 1.984, "share_of_its_oxygens_on_Si": 0.75, "share_of_its_oxygens_on_Hf": 0.12}}, "Si_O_Si_bridges": 40, "oxygens_on_one_Si": 16, "O_O_bonds": 0}, "structure_from_the_learned_potentials": {"cell_angstrom": [10.5, 10.5, 29.0], "elements": "Si O O Si O O O O O O O O O O Si O O O O Si O Si O Si O O O Si O O Si O Si Si O O O O O Si O O Si Si Si Si Si O O O O O O Si Si O O O Si Si Si Si O O O O O O Si Si O O O O Hf O O Hf Hf O O Hf O O O O O Hf Hf O O Hf Hf O O Hf O O O O O Hf O O O Hf Hf Hf O O Hf O O O Hf O O O O O O O O Hf O Hf Hf Hf Hf O O O O O O O O Hf Hf Hf Hf O O O O Sc O O Pr Sc O O Pr Pr Pr Pr O O O O O Pr O O", "tags": "10011111001101001000000010101101100110010001010000011001001111001111100122122122222111111222112121112121222112121222112211221121211122121222111111111111111111111111", "positions_angstrom": [[5.707, 5.617, 9.841], [6.033, 1.217, 6.251], [3.886, 8.082, 8.567], [4.031, 4.67, 12.304], [1.052, 1.594, 11.826], [9.022, 7.248, 10.138], [9.903, 0.464, 9.991], [6.784, 4.493, 10.245], [4.447, 2.524, 7.978], [1.002, 2.716, 5.214], [5.435, 4.358, 12.994], [7.861, 2.712, 11.871], [8.086, 0.843, 7.937], [1.616, 7.815, 9.767], [3.244, 1.565, 8.507], [6.092, 9.52, 7.783], [0.467, 6.818, 11.842], [9.304, 9.105, 7.986], [6.905, 5.936, 5.979], [1.547, 9.244, 5.818], [5.449, 5.414, 8.23], [9.769, 4.477, 8.447], [0.288, 3.91, 7.346], [2.596, 6.413, 5.941], [0.112, 9.743, 16.298], [10.462, 9.365, 5.539], [7.773, 9.519, 10.028], [6.982, 0.121, 6.953], [3.071, 3.369, 12.052], [4.397, 5.408, 10.827], [2.14, 1.703, 5.829], [9.052, 4.999, 11.522], [6.179, 8.883, 15.203], [4.805, 9.402, 8.754], [7.857, 9.764, 5.885], [8.976, 3.414, 9.39], [2.88, 8.035, 12.219], [8.753, 5.523, 7.756], [1.642, 5.239, 5.343], [2.643, 1.898, 11.591], [5.622, 3.816, 6.078], [9.032, 7.354, 5.922], [8.516, 5.862, 6.192], [1.193, 8.487, 16.239], [4.952, 2.414, 6.427], [0.036, 0.35, 11.526], [9.152, 8.893, 6.35], [4.192, 6.049, 5.921], [2.104, 0.169, 5.277], [2.278, 7.878, 5.236], [9.487, 4.816, 5.331], [2.832, 1.867, 9.994], [0.865, 9.454, 11.595], [5.515, 5.344, 6.594], [2.284, 7.912, 8.318], [5.098, 9.594, 10.348], [2.138, 6.531, 7.496], [2.01, 1.713, 7.465], [8.809, 10.275, 9.005], [1.516, 8.013, 11.363], [9.963, 6.092, 10.741], [8.153, 3.816, 10.764], [3.814, 0.082, 8.345], [1.738, 9.137, 7.421], [0.184, 5.336, 9.516], [9.502, 0.221, 12.725], [6.387, 7.1, 10.085], [3.479, 0.76, 12.375], [7.658, 7.978, 10.639], [0.465, 4.179, 5.756], [3.65, 2.209, 5.479], [7.703, 8.157, 12.228], [7.269, 10.098, 23.72], [2.021, 3.086, 23.737], [7.352, 8.162, 19.735], [2.021, 10.091, 23.725], [4.464, 6.583, 23.786], [2.33, 8.362, 19.64], [5.893, 3.087, 22.246], [9.708, 3.09, 23.783], [7.268, 3.094, 23.713], [0.648, 10.092, 22.253], [9.71, 6.594, 23.777], [9.046, 7.029, 16.643], [6.611, 3.984, 15.738], [9.076, 8.663, 18.867], [1.016, 1.33, 18.129], [7.492, 5.688, 16.247], [7.368, 4.785, 19.609], [2.021, 6.594, 23.735], [4.464, 3.081, 23.781], [0.65, 3.093, 22.262], [2.13, 4.824, 19.696], [8.959, 1.12, 18.413], [10.034, 4.841, 21.968], [4.983, 10.088, 18.201], [2.057, 8.339, 21.773], [0.9, 9.957, 19.983], [6.429, 10.088, 20.035], [0.227, 2.998, 16.317], [7.305, 8.341, 21.768], [9.942, 6.582, 18.375], [10.032, 8.343, 21.962], [0.868, 6.682, 20.103], [2.06, 4.844, 21.78], [8.563, 8.342, 23.35], [3.313, 1.334, 23.358], [7.32, 1.543, 19.645], [0.871, 3.099, 20.05], [7.307, 4.849, 21.764], [2.493, 1.419, 19.508], [4.464, 10.084, 23.784], [8.624, 3.167, 19.746], [9.71, 10.092, 23.776], [8.56, 1.342, 23.347], [7.304, 1.342, 21.762], [0.843, 4.956, 18.103], [6.051, 6.554, 20.149], [10.032, 1.345, 21.963], [4.777, 1.335, 21.962], [3.516, 10.17, 19.881], [3.379, 6.44, 19.66], [4.782, 4.838, 21.971], [3.313, 8.333, 23.359], [6.121, 3.147, 20.123], [4.745, 6.706, 18.205], [8.56, 4.841, 23.35], [10.239, 10.131, 18.283], [5.895, 10.087, 22.251], [6.158, 5.202, 17.974], [6.075, 7.251, 15.666], [3.631, 5.813, 16.742], [2.057, 1.346, 21.774], [4.781, 8.335, 21.968], [3.057, 3.018, 15.675], [7.27, 6.593, 23.729], [3.328, 3.29, 19.189], [0.651, 6.592, 22.259], [5.899, 6.588, 22.256], [3.316, 4.835, 23.364], [10.127, 3.061, 18.269], [6.155, 8.241, 18.188], [3.65, 8.435, 18.095], [6.126, 1.33, 18.098], [5.393, 9.827, 16.235], [4.232, 9.493, 12.082], [8.756, 4.763, 17.841], [8.577, 6.431, 19.826], [4.939, 3.113, 17.045], [7.041, 3.625, 13.758], [8.268, 5.552, 14.422], [5.233, 8.948, 13.793], [7.285, 0.366, 12.724], [1.602, 4.71, 15.663], [1.952, 1.106, 15.843], [9.15, 7.637, 14.028], [1.055, 8.083, 17.878], [3.52, 1.003, 17.685], [0.989, 7.184, 15.295], [2.527, 9.183, 15.681], [3.12, 5.505, 13.387], [3.68, 7.253, 14.663], [7.676, 9.255, 14.782], [6.671, 1.774, 14.154]]}, "structure_after_r2SCAN": {"cell_angstrom": [10.5, 10.5, 29.0], "elements": "Si O O Si O O O O O O O O O O Si O O O O Si O Si O Si O O O Si O O Si O Si Si O O O O O Si O O Si Si Si Si Si O O O O O O Si Si O O O Si Si Si Si O O O O O O Si Si O O O O Hf O O Hf Hf O O Hf O O O O O Hf Hf O O Hf Hf O O Hf O O O O O Hf O O O Hf Hf Hf O O Hf O O O Hf O O O O O O O O Hf O Hf Hf Hf Hf O O O O O O O O Hf Hf Hf Hf O O O O Sc O O Pr Sc O O Pr Pr Pr Pr O O O O O Pr O O", "tags": "10011111001101001000000010101101100110010001010000011001001111001111100122122122222111111222112121112121222112121222112211221121211122121222111111111111111111111111", "positions_angstrom": [[5.654, 5.685, 9.812], [6.033, 1.217, 6.251], [3.886, 8.082, 8.567], [3.741, 4.852, 12.084], [0.75, 1.825, 11.628], [8.899, 7.205, 10.066], [9.857, 0.514, 9.883], [6.757, 4.622, 10.35], [4.447, 2.524, 7.978], [1.002, 2.716, 5.214], [5.079, 4.59, 12.902], [7.823, 2.664, 11.719], [8.086, 0.843, 7.937], [1.533, 7.791, 9.706], [3.244, 1.565, 8.507], [6.092, 9.52, 7.783], [0.334, 7.063, 11.777], [9.304, 9.105, 7.986], [6.905, 5.936, 5.979], [1.547, 9.244, 5.818], [5.449, 5.414, 8.23], [9.769, 4.477, 8.447], [0.288, 3.91, 7.346], [2.596, 6.413, 5.941], [0.094, 9.983, 15.606], [10.462, 9.365, 5.539], [7.731, 9.535, 9.963], [6.982, 0.121, 6.953], [2.75, 3.601, 11.76], [4.252, 5.518, 10.641], [2.14, 1.703, 5.829], [9.118, 4.963, 11.475], [6.077, 9.158, 14.751], [4.805, 9.402, 8.754], [7.857, 9.764, 5.885], [8.914, 3.425, 9.33], [2.876, 8.189, 12.048], [8.753, 5.523, 7.756], [1.642, 5.239, 5.343], [2.362, 2.088, 11.543], [5.622, 3.816, 6.078], [9.032, 7.354, 5.922], [8.516, 5.862, 6.192], [1.23, 8.779, 15.67], [4.952, 2.414, 6.427], [-0.011, 0.412, 11.387], [9.152, 8.893, 6.35], [4.192, 6.049, 5.921], [2.104, 0.169, 5.277], [2.278, 7.878, 5.236], [9.487, 4.816, 5.331], [2.858, 1.715, 10.046], [1.094, 9.715, 11.34], [5.515, 5.344, 6.594], [2.284, 7.912, 8.318], [5.053, 9.755, 10.359], [2.138, 6.531, 7.496], [2.01, 1.713, 7.465], [8.786, 10.274, 8.957], [1.481, 8.148, 11.261], [9.921, 6.142, 10.711], [8.15, 3.862, 10.717], [3.814, 0.082, 8.345], [1.738, 9.137, 7.421], [0.174, 5.369, 9.504], [9.485, -0.004, 12.531], [6.271, 7.197, 9.967], [2.98, 1.08, 12.659], [7.567, 7.979, 10.558], [0.465, 4.179, 5.756], [3.65, 2.209, 5.479], [7.566, 8.224, 12.118], [7.179, 10.395, 23.071], [1.931, 3.384, 23.088], [7.315, 8.47, 19.096], [1.931, 10.389, 23.076], [4.374, 6.881, 23.137], [2.271, 8.656, 19.028], [5.803, 3.384, 21.597], [9.618, 3.388, 23.134], [7.178, 3.392, 23.064], [0.558, 10.39, 21.604], [9.62, 6.891, 23.128], [8.874, 7.437, 16.169], [6.715, 4.053, 15.241], [9.065, 8.999, 18.34], [0.946, 1.612, 17.449], [7.495, 5.88, 15.622], [7.302, 5.062, 18.971], [1.931, 6.891, 23.087], [4.374, 3.379, 23.132], [0.56, 3.39, 21.613], [2.051, 5.115, 19.039], [8.89, 1.387, 17.782], [9.944, 5.139, 21.319], [4.905, 10.391, 17.643], [1.967, 8.637, 21.124], [0.837, 10.306, 19.343], [6.349, 10.387, 19.413], [0.086, 3.21, 15.635], [7.215, 8.638, 21.119], [9.877, 6.871, 17.781], [9.942, 8.64, 21.313], [0.78, 6.966, 19.463], [1.97, 5.142, 21.131], [8.473, 8.639, 22.701], [3.223, 1.632, 22.71], [7.248, 1.831, 18.989], [0.794, 3.383, 19.402], [7.217, 5.147, 21.115], [2.379, 1.7, 18.876], [4.374, 10.382, 23.135], [8.545, 3.453, 19.076], [9.62, 10.389, 23.127], [8.47, 1.639, 22.698], [7.214, 1.64, 21.113], [0.776, 5.23, 17.438], [5.974, 6.855, 19.51], [9.942, 1.642, 21.314], [4.687, 1.632, 21.313], [3.433, 10.468, 19.281], [3.296, 6.728, 19.081], [4.692, 5.135, 21.322], [3.223, 8.631, 22.71], [6.047, 3.441, 19.483], [4.717, 6.988, 17.662], [8.47, 5.139, 22.702], [10.195, 10.427, 17.611], [5.804, 10.385, 21.602], [6.076, 5.448, 17.371], [6.018, 7.514, 15.145], [3.579, 6.036, 16.237], [1.967, 1.644, 21.125], [4.691, 8.633, 21.319], [2.997, 3.344, 15.088], [7.18, 6.89, 23.081], [3.246, 3.581, 18.567], [0.561, 6.89, 21.61], [5.809, 6.885, 21.607], [3.226, 5.132, 22.715], [10.046, 3.315, 17.6], [6.107, 8.547, 17.582], [3.6, 8.701, 17.516], [6.043, 1.63, 17.471], [5.204, 10.077, 15.71], [3.909, 9.91, 11.975], [8.727, 5.072, 17.21], [8.495, 6.719, 19.201], [4.794, 3.44, 16.518], [6.595, 3.409, 13.339], [8.423, 5.976, 13.971], [5.168, 9.192, 13.324], [7.178, 0.262, 12.259], [1.437, 4.962, 15.033], [2.02, 1.353, 15.154], [9.203, 8.138, 13.854], [1.018, 8.443, 17.3], [3.444, 1.301, 17.085], [0.968, 7.42, 14.839], [2.554, 9.426, 15.051], [2.75, 5.73, 13.039], [3.715, 7.418, 14.257], [7.543, 9.69, 14.42], [5.911, 1.673, 13.438]]}, "notes_on_the_results": {"known_limit": "Where our DFT code holds a lanthanide's 4f shell in the core, it uses pslibrary's PAW files with an added f projector. That projector was set by agreement with VASP, so a repeat in VASP isn't wholly independent. "}, "run_times": ["melt and quench of 2 cells with the learned potential PET-MAD, 64 runs (164 atoms): 2,229 to 6,141 s each on 4 vCPUs (AMD EPYC, Intel Xeon).", "r²SCAN relaxation in our DFT code, 128 runs (164 atoms): 141 to 1,591 s each on 16 vCPUs (AMD EPYC, Intel Xeon).", "HSE06 single point in our DFT code, 4 runs (164 atoms): 401 to 1,098 s each on 16 vCPUs (AMD EPYC, Intel Xeon)."]}